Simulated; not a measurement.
{"formula": "Na3Pb2NpSe6", "space_group": "C2/m", "property": "Bader charges", "method": {"name": "r²SCAN+rVV10, with Bader's analysis of the density", "program": "our DFT code", "known_error": "In our tests on over 100 crystals, our DFT code's and VASP's mean charges of an element differed by 0.01 e in the median, and by about 0.3 e at most, in perchlorates, where our DFT code's match a calculation with all the electrons."}, "notes": ["A Bader charge is not an oxidation state: in a salt it's usually smaller, and in an alloy it also counts how the atoms share the space.", "Our own script averages the atoms' charges, and gives any maximum of the density on a bond between two like atoms of a non-metal or metalloid to those atoms.", "Electrons between the atoms, as in an electride, count as an atom's unless the density has a maximum there.", "The values leave out spin–orbit coupling.", "The remaining notes are on the crystal's structure and ground state.", "A partly filled 5f shell has several states in r²SCAN, and a calculation can end in one that is up to 0.1 eV per atom above the lowest, with another gap and another ranking of the magnetic orders.", "The ground state's moments on neptunium are the spins alone, without the orbital moments that spin–orbit coupling brings. The real moments on neptunium, and their order, may be quite different, or they may vanish.", "r²SCAN+rVV10 can give a metal moments that are too large, or that the real one lacks, and can choose the wrong order."], "caution": "The crystal's structure or ground state is in some doubt; see the notes after the results.", "structure": {"cell": {"a": 7.336, "b": 12.675, "c": 7.264, "beta": 109.79}, "sites": [["Na", "2a", 0, 0, 0], ["Na", "4g", 0, 0.3254, 0], ["Pb", "4h", 0, 0.1653, 0.5], ["Np", "2d", 0, 0.5, 0.5], ["Se", "4i", 0.2679, 0, 0.7395], ["Se", "8j", 0.2368, 0.3428, 0.7401]], "relaxed_in": "r²SCAN+rVV10", "starting_structure": "a calculated one from the Alexandria database"}, "values": {"mean_charges_e": {"Na": 0.86, "Pb": 0.97, "Np": 1.9, "Se": -1.07}, "mean_basin_volumes_Å3": {"Na": 9.7, "Pb": 24.4, "Np": 20.1, "Se": 36.6}}, "ground_state": {"method": "r²SCAN+rVV10", "program": "our DFT code", "energy_above_hull_meV_per_atom": 15, "magnetic_order": "ferromagnetic", "kind_of_order_is_decided_in_this_method": false}, "notes_on_the_results": {"notes": ["The remaining notes are on the crystal's structure and ground state.", "The magnetic order is undecided, since the states that were compared may fill their orbitals differently.", "The ground state's Fermi level lies about 0.4 eV below a gap of about 0.7 eV, with 1 hole between them for every 12 atoms. r²SCAN puts the filled 5f levels of neptunium too high and the empty ones too low, which can close a gap, and then makes its magnetic order unreliable."]}, "run_times": {"this_property": ["Our DFT code, r²SCAN+rVV10 single point with Bader charges (12 atoms, 288 k-points, spin-polarised): 10 min on 16 vCPUs (Intel Xeon)."]}}